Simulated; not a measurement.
{"material": "P6₃/mmc Sr(10-10) on R-3 Mo₃Te₄(10-11)", "family": "joints between two conductors", "design": {"substrate": "Mo3Te4", "film": "Sr", "fit": 1}, "method": "One abrupt interface between two stoichiometric slabs in vacuum, at 0 K, with the film strained to the substrate. Indices are on the axes of each space group's standard setting. Each crystal was relaxed beforehand in r²SCAN+rVV10 in VASP. The learned potential PET-MAD ranked its faces and endings, and with D3 chose the arrangement, and but for magnetic metals and some other magnets set the film's thinning and inner displacements and each slab's far face, which DFT holds as they are. r²SCAN+rVV10 in our DFT code (PAW, 480 eV, dipole correction) relaxed up to 6 Å on each side of the interface, and the same atoms of each slab alone, for up to three pairs of endings. The values are those of the pair with the highest work of separation less the cost of its two cuts, which is the potential's less what the bare slabs gain in DFT.", "check_against_measurements": {"summary": "The works were compared with published values for 30 pairs. The 6 pairs of solid elements, whose values rest on estimated surface energies, were 0.27 J/m² off (root mean square), but the 24 of a metal on a carbide, nitride or boride, mostly measured as liquid drops and then raised by 28% (the median by which the solid metals' calculated surface energies exceed their liquids' measured surface tensions), were 1.3 J/m² too high on average, and their differences hardly beat predicting none (1.15 against 1.26 J/m²). The work functions of 41 faces, nearly all of elements, were 0.31 eV off, and 0.11 eV too low on average. Works between other compounds, and the distance, are unchecked. About a fifth of the library was added after this comparison: most of its magnets, ordered alloys and semimetals, every crystal of over 24 atoms, and those with Pr, Nd or a noble gas.", "properties": {"work of separation": {"bar": "missed, with an error in a change of 1.18 J/m², against a bar of 0.45 and 1.44 for predicting no change", "least_change_taken_as_resolved": "1.45 J/m²"}, "contact potential": {"bar": "missed, with an error in a change of 0.41 eV, against a bar of 0.30 and 0.82 for predicting no change", "least_change_taken_as_resolved": "0.45 eV"}}}, "warnings": ["Nothing tests whether the two crystals would react, or whether this interface could be grown. Other faces, endings or oxygen contents can give very different values."], "substrate": {"formula": "Mo3Te4", "space_group": "R-3", "lattice_lengths_A": [10.278, 10.278, 11.773], "face": "(10-11)", "cells_in_the_ending": 1, "outer_planes_before_relaxing": "Te, MoTe at 0.8 Å, Te at 1.0 Å, MoTe at 2.0 Å", "bare_work_function_eV": 5.07}, "film": {"formula": "Sr", "space_group": "P6_3/mmc", "lattice_lengths_A": [4.275, 4.275, 7.102], "face": "(10-10)", "cells_in_the_ending": 1, "outer_planes_before_relaxing": "Sr, Sr at 1.2 Å", "note": "The lattice lengths are the unstrained crystal's, and the bare levels the strained film's.", "bare_work_function_eV": 2.65}, "fit": "5 cells of Sr(10-10) on 3 of Mo₃Te₄(10-11), with [0001] along [1-10-1], in 151.7 Å² and 124 atoms; the film is strained by +2.2% and −2.2% in the plane and +0.1% along its normal", "values": {"work_of_separation_J_per_m2": 1.81, "shortest_distance_across_A": 3.03, "contact_potential_eV": -2.42}, "standard_errors": {}, "definitions": {"work_of_separation_J_per_m2": "The energy to part the interface into two relaxed slabs, with the film still strained.", "shortest_distance_across_A": "The shortest distance between an atom of the substrate and one of the film.", "contact_potential_eV": "The film's work function less the substrate's, on the bare faces that join."}, "search": ["the learned potential PET-MAD, with D3's dispersion, relaxed 32 placings, and has a work of separation of 1.80 J/m² for this one", "Mo₃Te₄ ends, before relaxing and in one cell of its face, in Te, MoTe at 0.8 Å, Te at 1.0 Å, MoTe at 2.0 Å", "Sr ends, before relaxing and in one cell of its face, in Sr, Sr at 1.2 Å"], "other_endings": [], "bonding": "shortest distance across 3.03 Å (Sr–Te, the film's atom first); contacts within 1.17 times their covalent radii and 0.7 Å of both atoms' shortest: Sr–Te 17.8 per nm² at 3.03–3.76 Å, Sr–Mo 2.6 per nm² at 3.67–3.74 Å", "structure": {"cell_A": [[7.114, 0.0, 0.0], [-0.93, 21.322, 0.0], [0.0, 0.0, 40.32]], "symbols": "Te Te Mo Te Te Mo Mo Mo Mo Te Te Mo Te Te Te Te Mo Te Te Mo Mo Mo Mo Te Te Mo Te Te Te Te Mo Te Te Mo Mo Mo Mo Te Te Mo Te Te Te Te Mo Te Te Mo Mo Mo Mo Te Te Mo Te Te Te Te Mo Te Te Mo Mo Mo Mo Te Te Mo Te Te Te Te Mo Te Te Mo Mo Mo Mo Te Te Mo Te Te Sr Sr Sr Sr Sr Sr Sr Sr Sr Sr Sr Sr Sr Sr Sr Sr Sr Sr Sr Sr Sr Sr Sr Sr Sr Sr Sr Sr Sr Sr Sr Sr Sr Sr Sr Sr Sr Sr Sr Sr", "substrate_atoms": 84, "positions_from_the_learned_potential_A": [[1.17, 3.73, 7.17], [4.83, 5.02, 7.85], [3.48, 2.69, 8.18], [2.12, 0.28, 8.14], [5.71, 1.33, 9.01], [2.5, 4.84, 9.32], [1.14, 2.5, 9.62], [4.73, 3.69, 10.24], [3.35, 1.3, 10.49], [0.18, 4.85, 10.78], [3.73, 5.87, 11.63], [2.41, 3.47, 11.74], [1.06, 1.1, 11.96], [4.81, 2.34, 12.62], [1.37, 4.12, 14.29], [5.1, 5.46, 14.99], [3.82, 3.06, 15.19], [2.55, 0.64, 15.23], [6.06, 1.76, 16.1], [2.79, 5.18, 16.41], [1.53, 2.76, 16.65], [4.97, 4.06, 17.36], [3.77, 1.73, 17.56], [0.45, 5.12, 17.77], [3.94, 6.29, 18.93], [2.67, 3.83, 18.75], [1.47, 1.34, 19.1], [5.01, 2.84, 19.94], [0.86, 10.84, 7.17], [4.52, 12.13, 7.85], [3.17, 9.8, 8.18], [1.81, 7.39, 8.14], [5.4, 8.44, 9.01], [2.19, 11.94, 9.32], [0.83, 9.61, 9.62], [4.42, 10.8, 10.24], [3.04, 8.41, 10.49], [-0.14, 11.95, 10.78], [3.42, 12.98, 11.63], [2.1, 10.58, 11.74], [0.75, 8.21, 11.96], [4.5, 9.44, 12.62], [1.06, 11.23, 14.29], [4.73, 12.48, 14.99], [3.41, 10.1, 15.25], [2.08, 7.72, 15.35], [5.6, 8.81, 16.26], [2.38, 12.29, 16.4], [1.07, 9.92, 16.68], [4.55, 11.17, 17.4], [3.27, 8.84, 17.67], [-0.0, 12.35, 17.85], [3.49, 13.43, 18.76], [2.2, 11.01, 18.75], [0.9, 8.55, 19.16], [4.47, 10.1, 19.99], [0.55, 17.95, 7.17], [4.21, 19.24, 7.85], [2.86, 16.9, 8.18], [1.5, 14.49, 8.14], [5.09, 15.54, 9.01], [1.88, 19.05, 9.32], [0.52, 16.72, 9.62], [4.11, 17.9, 10.24], [2.73, 15.51, 10.49], [-0.44, 19.06, 10.78], [3.11, 20.09, 11.63], [1.79, 17.69, 11.74], [0.44, 15.32, 11.96], [4.19, 16.55, 12.62], [0.75, 18.34, 14.29], [4.66, 19.6, 14.82], [3.29, 17.23, 15.18], [1.92, 14.88, 15.34], [5.53, 15.88, 16.17], [2.38, 19.44, 16.28], [1.01, 17.1, 16.68], [4.61, 18.29, 17.23], [3.21, 16.04, 17.61], [0.07, 19.53, 17.63], [3.84, 20.6, 18.57], [2.35, 18.32, 18.66], [0.99, 16.06, 19.25], [4.6, 17.09, 19.88], [2.84, 6.19, 33.15], [6.49, 4.06, 31.96], [2.75, 8.33, 29.51], [6.39, 6.2, 28.27], [2.84, 6.2, 25.8], [6.53, 4.17, 24.9], [2.95, 8.09, 21.82], [6.66, 5.95, 20.66], [2.66, 10.45, 33.15], [6.31, 8.32, 31.96], [2.56, 12.6, 29.51], [6.21, 10.46, 28.27], [2.65, 10.46, 25.8], [6.3, 8.22, 24.61], [3.03, 12.59, 22.0], [-0.03, 10.55, 21.47], [2.47, 14.72, 33.15], [6.12, 12.59, 31.96], [2.38, 16.86, 29.51], [6.02, 14.73, 28.27], [2.47, 14.73, 25.8], [6.19, 12.64, 24.72], [2.29, 16.95, 22.06], [6.06, 14.16, 20.35], [2.28, 18.98, 33.15], [5.93, 16.85, 31.96], [2.19, 21.12, 29.51], [5.84, 18.99, 28.27], [2.28, 18.99, 25.8], [5.86, 16.78, 24.32], [3.64, 0.12, 21.48], [-0.75, 19.57, 20.64], [3.03, 1.93, 33.15], [5.75, 21.11, 31.96], [2.94, 4.07, 29.51], [6.58, 1.93, 28.27], [3.02, 1.93, 25.8], [5.78, 21.01, 24.75], [3.34, 4.32, 22.25], [0.23, 2.14, 21.86]], "relaxed_positions_A": [[1.17, 3.73, 7.17], [4.83, 5.02, 7.85], [3.48, 2.69, 8.18], [2.12, 0.28, 8.14], [5.71, 1.33, 9.01], [2.5, 4.84, 9.32], [1.14, 2.5, 9.62], [4.73, 3.69, 10.24], [3.35, 1.3, 10.49], [0.18, 4.85, 10.78], [3.73, 5.87, 11.63], [2.41, 3.47, 11.74], [1.06, 1.1, 11.96], [4.81, 2.34, 12.62], [1.37, 4.12, 14.29], [5.08, 5.4, 14.98], [3.77, 3.02, 15.23], [2.48, 0.63, 15.29], [6.01, 1.73, 16.14], [2.77, 5.19, 16.42], [1.48, 2.78, 16.68], [4.96, 4.03, 17.38], [3.7, 1.71, 17.62], [0.42, 5.14, 17.76], [3.97, 6.28, 18.85], [2.63, 3.87, 18.76], [1.4, 1.4, 19.19], [4.92, 2.84, 19.94], [0.86, 10.84, 7.17], [4.52, 12.13, 7.85], [3.17, 9.8, 8.18], [1.81, 7.39, 8.14], [5.4, 8.44, 9.01], [2.19, 11.94, 9.32], [0.83, 9.61, 9.62], [4.42, 10.8, 10.24], [3.04, 8.41, 10.49], [-0.14, 11.95, 10.78], [3.42, 12.98, 11.63], [2.1, 10.58, 11.74], [0.75, 8.21, 11.96], [4.5, 9.44, 12.62], [1.06, 11.23, 14.29], [4.72, 12.45, 14.99], [3.39, 10.09, 15.28], [2.05, 7.72, 15.37], [5.59, 8.79, 16.25], [2.38, 12.3, 16.43], [1.06, 9.92, 16.68], [4.55, 11.14, 17.41], [3.26, 8.83, 17.69], [-0.0, 12.33, 17.82], [3.52, 13.4, 18.76], [2.2, 11.01, 18.78], [0.89, 8.57, 19.17], [4.47, 10.12, 20.0], [0.55, 17.95, 7.17], [4.21, 19.24, 7.85], [2.86, 16.9, 8.18], [1.5, 14.49, 8.14], [5.09, 15.54, 9.01], [1.88, 19.05, 9.32], [0.52, 16.72, 9.62], [4.11, 17.9, 10.24], [2.73, 15.51, 10.49], [-0.44, 19.06, 10.78], [3.11, 20.09, 11.63], [1.79, 17.69, 11.74], [0.44, 15.32, 11.96], [4.19, 16.55, 12.62], [0.75, 18.34, 14.29], [4.61, 19.55, 14.85], [3.23, 17.21, 15.2], [1.86, 14.86, 15.35], [5.48, 15.88, 16.14], [2.32, 19.42, 16.32], [0.94, 17.09, 16.69], [4.53, 18.25, 17.28], [3.16, 15.98, 17.6], [-0.01, 19.5, 17.68], [3.7, 20.55, 18.63], [2.26, 18.25, 18.7], [0.91, 15.98, 19.23], [4.54, 17.01, 19.85], [2.9, 6.16, 33.24], [6.55, 4.03, 32.05], [2.81, 8.31, 29.61], [6.46, 6.17, 28.36], [2.9, 6.17, 25.89], [6.6, 4.18, 24.96], [3.01, 7.98, 21.75], [6.66, 5.91, 20.68], [2.72, 10.43, 33.24], [6.37, 8.3, 32.05], [2.62, 12.57, 29.61], [6.27, 10.44, 28.36], [2.71, 10.44, 25.89], [6.36, 8.16, 24.76], [2.97, 12.55, 22.07], [-0.08, 10.31, 21.65], [2.53, 14.69, 33.24], [6.18, 12.56, 32.05], [2.44, 16.83, 29.61], [6.08, 14.7, 28.36], [2.53, 14.7, 25.89], [6.27, 12.65, 24.76], [2.28, 16.9, 22.12], [6.12, 13.99, 20.48], [2.35, 18.96, 33.24], [6.0, 16.82, 32.05], [2.25, 21.1, 29.61], [5.9, 18.96, 28.36], [2.34, 18.96, 25.89], [5.89, 16.77, 24.48], [3.55, 0.09, 21.58], [-0.9, 19.55, 20.68], [3.09, 1.9, 33.24], [5.81, 21.09, 32.05], [3.0, 4.04, 29.61], [6.64, 1.91, 28.36], [3.08, 1.91, 25.89], [5.83, 20.96, 24.81], [3.27, 4.19, 22.37], [0.05, 2.07, 21.94]], "largest_force_eV_per_A": 0.072}, "run_times": ["structure search with the learned potential PET-MAD and D3 (124 atoms): 128 s on 16 vCPUs (Intel Xeon).", "r²SCAN+rVV10 relaxation of a slab in our DFT code, 2 runs (84 to 124 atoms): 245 to 574 s each on 16 vCPUs (AMD EPYC, Intel Xeon).", "r²SCAN+rVV10 single point of a slab in our DFT code (124 atoms): 221 s on 60 vCPUs (AMD EPYC).", "r²SCAN+rVV10 single point of a slab in our DFT code (84 atoms): 141 s on 16 vCPUs (AMD EPYC).", "r²SCAN+rVV10 relaxation of a slab in our DFT code (40 atoms): 158 s on 16 vCPUs (Intel Xeon).", "r²SCAN+rVV10 single point of a slab in our DFT code (40 atoms): 150 s on 16 vCPUs (AMD EPYC)."]}